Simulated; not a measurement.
{"film": "amorphous In–Ga oxide (In:Ga = 1:1)", "defect": "one added H", "series": "Added H atoms in amorphous In–Ga oxide (In:Ga = 1:1), from site to site", "method": "Plane-wave PAW DFT in our DFT code, at the one k-point (¼, ¼, ¼) and at the film's own fixed lattice. r²SCAN found the structures, with the middle of a smooth cutoff at 330 eV in the searches and then at 540 eV. HSE06, DD-PBE0 and HISS are single points at those structures, at 510 eV. DD-PBE0 has 1/ε∞ = 0.275 of exact exchange, by the film's calculated ε∞, and HISS is a double range-separated hybrid. An even number of electrons was relaxed without spin, and then tested for a lower magnetic state in r²SCAN, but in the hybrids only at saddles with a narrow gap. \"HSE06, relaxed\" is no single point, but has each structure converged again in HSE06. At each charge DFT relaxed starting structures about the site, and for a full shell that stayed there a learned potential proposed more. The lowest form at the site was taken, which needn't be the lowest in the cell. Where hops were searched, it then settled, step by step, into any lower minimum that it reaches with its electrons kept, either over less than 0.2 eV or, if that minimum is no hop away, by a way no higher than its lowest hop. Values are for the settled form unless they say otherwise. H was searched throughout one sphere, of radius 3.5 Å about an O, so its forms lie at different places. At +1 it's a hydroxyl. At −1 it was searched as H⁻ on metal, and separately as a hydroxyl beside two electrons that metals trap within 4.2 Å of the H, and a level takes the lower of those in each method unless it says otherwise. That second search mostly began by drawing two metals together as the O between them made way. It had no learned potential, hops or settling, so how fast its form arises is unknown, and charge 0 wasn't started from it. A hop moves an O or H by over 1.5 Å to another site, or changes what an H is bonded to. It keeps any trapped electrons at every minimum and saddle on its way, and in r²SCAN has a barrier back of at least 0.15 eV. Its barrier is r²SCAN's highest saddle over the start, with no zero-point energy or correction for images. Where it has several, those within 0.1 eV of that one were tested too, and some lower ones, as where its prefactor is large. Its rate adds the waiting time over any of them that lengthens the wait by a quarter or more in some method. An untested one may still be the slowest. A rate is along that one way, and counts no time in any minimum but the start. A hop's end may fall further. A single hop may be undone, so these aren't the activation energies of diffusion. Climbing-image nudged elastic bands (NEBs) ran towards the likeliest neighbouring minima. A saddle was sought at each hump, and any that converged was relaxed down both sides, until saddles, or NEBs with no hump, joined the two ends, or a few rounds had run. The lowest hops found are given, with each sort of end in turn. Rates are from harmonic transition-state theory with quantum modes and no thermal expansion, times Skodje and Truhlar's tunnelling factor for a parabolic barrier. A prefactor is one saddle's rate divided by exp(−barrier/kT), so it includes the zero-point energy, which the barrier leaves out. Every method's rate has r²SCAN's prefactor, in which any other mode within 15 cm⁻¹ of zero counts as 15. The modes are the whole cell's, at the lower cutoff. Structures and charges are r²SCAN's. In, Ga and Zn count as bonded to O within 2.65, 2.35 and 2.5 Å, and to H within 2.45, 2.2 and 2.25. A bond to O is broken or made if it passes that by 0.15 Å on both sides. Coordinates are in Å from the O, the vacant site, the H or the middle of two H.", "film's_making": "The film is modelled by 8 cubic, periodic and stoichiometric cells of 180 atoms, with no surface and no hydrogen of their own. A learned potential cooled each from a melt, at 10 K/ps from 1,900 to 700 K, at no pressure. r²SCAN relaxed the cells to zero pressure, though a cube keeps a shear stress of about 1 GPa, and aged them: it put a vacancy (neutral, and +2) or a proton at each O, or a hydride beside each metal atom, relaxed, undid that and relaxed again, and kept any form that was over 0.04 eV lower with no O–O or metal–metal bond. A wider search can still find lower ones. A sputtered or ALD film isn't made so, and its structure may differ.", "known_errors": "At 34 sites r²SCAN's search was repeated with twice the effort and another seed. Of their 50 lowest barriers, 37 stayed within 0.05 eV. The rest moved by a median of 24%, and three several-fold, mostly as the defect began in another form. At the full cutoff and with opposite finite differences, 12 hops' r²SCAN prefactors moved by 0.08 of a decade (root mean square; 20%), but the harmonic approximation itself wasn't tested. Converged again in cells eight times as large, in r²SCAN at the lower cutoff, 61 barriers moved by 0.10 eV (root mean square; 12% of their mean), and most where the defect rearranges the film widely. Nine more had saddles whose filled level lay over r²SCAN's conduction edge or within 0.3 eV of it, and at least four of those ionised. Even with their electrons kept at the defect, the nine fell by 25% on average (17% in HSE06 at those structures), and two by over 75%. At the same structures, 31 r²SCAN barriers differed in VASP by 0.05 eV (root mean square; 6%). Against the RPA at the same structures, 36 barriers of defects with H were on average 12% lower in r²SCAN, and 7 to 8% in HSE06 and DD-PBE0, while HISS's scattered by 12%. For 24 of bare vacancies, the root mean square difference was 5% in HSE06 and DD-PBE0, 10% in r²SCAN and 14% in HISS. ", "lab_check": "We found no measurement of single hops in a film, or of H⁻'s, so only H⁺'s long-range diffusion was tested. For H⁺ in crystalline In₂O₃, HSE06's diffusivity at 450 °C was 6 times the measured one, within our bar of 30 times, but its activation energy was 44% (0.21 eV) too high, which misses our bar of 25%. In amorphous InGaZnO₄, HSE06's diffusivity (a geometric mean of eight cells) was off from four measured ones by a factor of 12 (from the logarithms' root mean square), within the bar of 30, being about 12 times too low at 100 °C and 19 times too high at 400. Its activation energy was 54% (0.44 eV) over the slope through those four, which misses the bar of 25%, and the other methods' were 46 to 68% over. The search was widened after the first comparison, in which HSE06 had a factor of 14 and 61%. The four are from one study, by way of a later paper's figure, of films rich in H whose ratio we took to be 1:1:1, and don't lie on one line: deuterium's slope up to 200 °C is 0.89 eV, and H's from 300 °C is 1.29. In crystalline ZnO, where we set no bar as measured slopes disagree, HSE06's diffusivity at 300 °C was about 85 times two measured ones, which traps may lower. Models of films' anneals and transistors' drift that were built on like calculations have missed their tests against measurements.", "cell": {"atoms": "In36 Ga36 O108", "side_Å": 13.21, "film's_density_g/cm³": 6.02}, "site": "cell 5, site 135, an O that was chosen at random, apart from its cell's others", "charges": [{"charge": "+1", "start": {"hydrogen_is": "a hydroxyl", "hydrogen": [{"nearest_O_Å": 1.019, "next_O_Å": 1.59, "between_those_O_Å": 2.59, "nearest_O's_metals": "In at 2.22 Å (5 O), In at 2.23 Å (5 O), In at 2.23 Å (6 O)", "Bader_charge_e": 0.62}]}, "search": "45 relaxations at neighbouring places, 71 NEBs and 89 saddles", "hops": [{"hop": "the proton moves to another O", "saddles_on_the_way": 4, "H_moves_Å": [4.12], "film's_change": {"furthest_move": "O by 0.61 Å", "move_over_0.5_Å": "3 O", "bonds_broken": "2 In–O and 1 Ga–O"}, "saddle": {"its_unstable_mode_moves_most": "H", "hydrogen": [{"nearest_O_Å": 1.161, "next_O_Å": 1.24, "between_those_O_Å": 2.35, "nearest_O's_metals": "Ga at 1.94 Å (4 O), In at 2.18 Å (5 O), In at 2.26 Å (6 O)", "Bader_charge_e": 0.63}], "atoms_within_3.5_Å_of_the_moving_H_xyz": "H 0.00 0.00 0.00; O 0.54 1.00 -0.25; O -0.60 -0.80 0.73; Ga -0.20 1.51 1.47; Ga -2.46 -0.37 0.46; In 2.53 0.11 -0.24; O -2.28 0.97 -1.05; O 0.46 -2.06 -1.81; O 1.21 0.87 2.47; O -2.01 1.15 1.75; Ga -0.84 -2.01 2.12; O 2.65 -1.85 0.41; Ga -1.57 0.89 -2.74; O -2.62 -1.89 -0.80; In 0.66 3.06 -1.18; In 1.24 -3.18 -0.29; Ga -1.33 -2.45 -2.07", "imaginary_wavenumber_cm⁻¹": 680}, "end": {"hydrogen_is": "a hydroxyl", "hydrogen": [{"nearest_O_Å": 0.975, "next_O_Å": 1.94, "between_those_O_Å": 2.92, "nearest_O's_metals": "Ga at 1.91 Å (4 O), Ga at 2.03 Å (6 O)", "Bader_charge_e": 0.6}]}, "end_over_the_start_eV": {"r²SCAN": 0.05, "HSE06": 0.09, "DD-PBE0": 0.1, "HISS": 0.14}, "barrier_eV": {"r²SCAN": 0.45, "HSE06": 0.61, "DD-PBE0": 0.65, "HISS": 0.9, "HSE06, relaxed": 0.57}, "barrier's_range_across_methods": {"eV": 0.46, "percent_of_their_mean": 72}, "repeats": [{"method": "r²SCAN in VASP 6.6.1, with its usual PAW potentials (In_d, Ga_d, Zn, O and H), at 600 eV and at the same k-point and structures. Where a filled level lies within 0.5 eV of the conduction edge, the lower of a singlet and a triplet is taken. A charged cell's PBEsol start warns of BRMIX, as it begins from neutral atoms.", "barrier_eV": 0.33}], "zero-point_change_eV": -0.19, "other_saddles_that_slow_it": [{"over_r²SCAN's_highest_eV": {"r²SCAN": -0.29, "HSE06": -0.34, "DD-PBE0": -0.37, "HISS": -0.51}, "imaginary_wavenumber_cm⁻¹": 40, "zero-point_change_eV": -0.03, "prefactor_THz": {"100 °C": 19.0, "250 °C": 19.0, "400 °C": 20.0}}], "rates": {"100 °C": {"prefactor_THz": 9800.0, "log10_of_the_rate_per_second": {"r²SCAN": 10.0, "HSE06": 7.8, "DD-PBE0": 7.2, "HISS": 3.8, "HSE06, relaxed": 8.3}, "range_in_decades": 6.2, "H's_rate_over_D's": 3.2}, "250 °C": {"prefactor_THz": 2700.0, "log10_of_the_rate_per_second": {"r²SCAN": 11.0, "HSE06": 9.6, "DD-PBE0": 9.1, "HISS": 6.7, "HSE06, relaxed": 9.9}, "range_in_decades": 4.3, "H's_rate_over_D's": 2.1}, "400 °C": {"prefactor_THz": 1500.0, "log10_of_the_rate_per_second": {"r²SCAN": 11.7, "HSE06": 10.5, "DD-PBE0": 10.2, "HISS": 8.4, "HSE06, relaxed": 10.8}, "range_in_decades": 3.3, "H's_rate_over_D's": 1.6}}, "notes": ["At the end, relaxing in HSE06 led to another structure, with a move of 0.6 Å, so that has no value.", "Its prefactor is unusually large, as the modes are much softer at the saddle. The harmonic rate may be too high.", "Its rates, and H's over D's (in r²SCAN), count the other saddle given too, while the barrier and the prefactor beside them are those of r²SCAN's highest alone. A height over it is from single points at both saddles, as the search left them, with spin tested only at a narrow gap. Relaxed HSE06 takes HSE06's."]}, {"hop": "the proton moves to another O", "saddles_on_the_way": 2, "at_the_highest": "H turns on its O", "H_moves_Å": [2.82], "film's_change": {"furthest_move": "Ga by 0.38 Å"}, "saddle": {"its_unstable_mode_moves_most": "H", "hydrogen": [{"nearest_O_Å": 0.967, "next_O_Å": 2.23, "between_those_O_Å": 3.03, "nearest_O's_metals": "Ga at 1.88 Å (4 O), In at 2.16 Å (5 O)", "Bader_charge_e": 0.56}], "atoms_within_3.5_Å_of_the_moving_H_xyz": "H 0.00 0.00 0.00; O -0.32 0.82 -0.39; Ga -0.64 -0.89 1.84; O -0.62 -2.12 0.29; Ga 0.41 0.61 -2.12; O 1.33 -0.98 2.00; O 2.35 1.02 0.64; In -2.46 1.07 -0.17; O 0.06 -1.19 -2.42; O -2.37 -0.37 1.33; O -0.27 0.86 2.68; Ga 0.59 -2.78 -1.01; Ga 1.58 1.09 2.33; O 1.98 1.56 -2.24; O 2.39 -2.42 -0.68", "imaginary_wavenumber_cm⁻¹": 432}, "end": {"hydrogen_is": "a hydroxyl", "hydrogen": [{"nearest_O_Å": 0.992, "next_O_Å": 1.71, "between_those_O_Å": 2.66, "nearest_O's_metals": "Ga at 1.88 Å (4 O), In at 2.18 Å (5 O)", "Bader_charge_e": 0.6}]}, "end_over_the_start_eV": {"r²SCAN": 0.62, "HSE06": 0.59, "DD-PBE0": 0.59, "HISS": 0.57, "HSE06, relaxed": 0.6}, "barrier_eV": {"r²SCAN": 0.79, "HSE06": 0.78, "DD-PBE0": 0.78, "HISS": 0.76, "HSE06, relaxed": 0.79}, "barrier's_range_across_methods": {"eV": 0.04, "percent_of_their_mean": 5}, "zero-point_change_eV": 0.0, "rates": {"100 °C": {"prefactor_THz": 20.0, "log10_of_the_rate_per_second": {"r²SCAN": 2.6, "HSE06": 2.7, "DD-PBE0": 2.8, "HISS": 3.1, "HSE06, relaxed": 2.6}, "range_in_decades": 0.5, "H's_rate_over_D's": 1.2}, "250 °C": {"prefactor_THz": 24.0, "log10_of_the_rate_per_second": {"r²SCAN": 5.7, "HSE06": 5.8, "DD-PBE0": 5.9, "HISS": 6.1, "HSE06, relaxed": 5.8}, "range_in_decades": 0.4, "H's_rate_over_D's": 1.2}, "400 °C": {"prefactor_THz": 28.0, "log10_of_the_rate_per_second": {"r²SCAN": 7.5, "HSE06": 7.6, "DD-PBE0": 7.6, "HISS": 7.8, "HSE06, relaxed": 7.5}, "range_in_decades": 0.3, "H's_rate_over_D's": 1.2}}}, {"hop": "the proton moves to another O", "saddles_on_the_way": 3, "H_moves_Å": [4.16], "film's_change": {"furthest_move": "O by 0.79 Å", "move_over_0.5_Å": "3 O and 1 In", "bonds_broken": "2 In–O and 1 Ga–O", "bonds_made": "1 In–O"}, "saddle": {"its_unstable_mode_moves_most": "H", "hydrogen": [{"nearest_O_Å": 0.96, "next_O_Å": 2.1, "between_those_O_Å": 2.83, "nearest_O's_metals": "Ga at 1.91 Å (5 O), In at 2.11 Å (4 O)", "Bader_charge_e": 0.56}], "atoms_within_3.5_Å_of_the_moving_H_xyz": "H 0.00 0.00 0.00; O -0.15 -0.70 0.64; O -0.55 0.17 -2.02; O 1.92 0.84 -1.08; In 0.30 2.17 -1.00; Ga -0.84 -0.31 2.37; In 1.66 -1.75 0.98; Ga -2.11 -0.83 -1.70; O -0.69 1.61 2.28; In 1.46 -0.81 -2.38; O -2.87 -0.66 -0.04; O 2.55 0.02 1.61; O -1.72 2.44 -0.59; O 2.08 -2.28 -1.00; O -1.22 -2.34 2.11; Ga 3.36 0.76 0.08; O 1.18 3.21 0.57", "imaginary_wavenumber_cm⁻¹": 239}, "end": {"hydrogen_is": "a hydroxyl", "hydrogen": [{"nearest_O_Å": 0.993, "next_O_Å": 1.62, "between_those_O_Å": 2.61, "nearest_O's_metals": "Ga at 1.96 Å (4 O), In at 2.10 Å (5 O)", "Bader_charge_e": 0.61}]}, "end_over_the_start_eV": {"r²SCAN": 0.06, "HSE06": 0.14, "DD-PBE0": 0.16, "HISS": 0.28, "HSE06, relaxed": 0.13}, "barrier_eV": {"r²SCAN": 0.96, "HSE06": 1.09, "DD-PBE0": 1.11, "HISS": 1.26, "HSE06, relaxed": 1.08}, "barrier's_range_across_methods": {"eV": 0.3, "percent_of_their_mean": 27}, "zero-point_change_eV": -0.07, "rates": {"100 °C": {"prefactor_THz": 570.0, "log10_of_the_rate_per_second": {"r²SCAN": 1.7, "HSE06": 0.1, "DD-PBE0": -0.3, "HISS": -2.3, "HSE06, relaxed": 0.2}, "range_in_decades": 4.0, "H's_rate_over_D's": 1.1}, "250 °C": {"prefactor_THz": 520.0, "log10_of_the_rate_per_second": {"r²SCAN": 5.4, "HSE06": 4.3, "DD-PBE0": 4.0, "HISS": 2.6, "HSE06, relaxed": 4.3}, "range_in_decades": 2.8, "H's_rate_over_D's": 1.1}, "400 °C": {"prefactor_THz": 530.0, "log10_of_the_rate_per_second": {"r²SCAN": 7.5, "HSE06": 6.6, "DD-PBE0": 6.4, "HISS": 5.3, "HSE06, relaxed": 6.6}, "range_in_decades": 2.2, "H's_rate_over_D's": 1.1}}}], "notes": ["It also shifts to and from a neighbouring place, over less than 0.2 eV and with too low a barrier back to count as a hop."]}, {"charge": "−1", "start": {"hydrogen_is": "H on metal", "hydrogen": [{"nearest_O_Å": 2.597, "its_metals": "Ga at 1.55 Å (3 O), In at 2.29 Å (5 O)", "Bader_charge_e": -0.4}]}, "search": "42 relaxations at neighbouring places, 20 NEBs and 26 saddles", "ionising": "It can give electrons to the conduction band, as it becomes a hydroxyl. In r²SCAN the lowest such way found has its top 1.53 eV over the start. That is only an upper bound, and has no rate, since the band lies well over its true edge at this k-point.", "hops": [{"hop": "H moves among the metals", "saddles_on_the_way": 1, "H_moves_Å": [2.42], "film's_change": {"furthest_move": "O by 1.00 Å", "move_over_0.5_Å": "4 O", "bonds_broken": "2 In–O and 2 Ga–O", "bonds_made": "2 In–O and 3 Ga–O"}, "saddle": {"its_unstable_mode_moves_most": "H", "hydrogen": [{"nearest_O_Å": 2.302, "its_metals": "In at 1.79 Å (5 O)", "Bader_charge_e": -0.4}], "atoms_within_3.5_Å_of_the_moving_H_xyz": "H 0.00 0.00 0.00; In 0.26 1.28 -1.21; O -0.39 -0.46 2.22; Ga -1.64 0.76 1.48; O 0.73 -0.45 -2.39; O -1.18 2.25 0.15; O 1.52 2.20 0.84; In 0.67 -2.20 1.70; O 0.50 -2.94 -0.18; O -3.06 0.16 0.08; O 2.44 -0.94 1.90; Ga 2.46 0.93 1.88; Ga -0.85 -1.10 -3.01; O -1.61 1.52 -2.53; In 1.58 -2.38 -1.89", "imaginary_wavenumber_cm⁻¹": 132}, "end": {"hydrogen_is": "H on metal", "hydrogen": [{"nearest_O_Å": 2.343, "its_metals": "Ga at 1.55 Å (3 O)", "Bader_charge_e": -0.38}]}, "end_over_the_start_eV": {"r²SCAN": 0.47, "HSE06": 0.59, "DD-PBE0": 0.61, "HISS": 0.77, "HSE06, relaxed": 0.58}, "barrier_eV": {"r²SCAN": 0.93, "HSE06": 1.1, "DD-PBE0": 1.15, "HISS": 1.44, "HSE06, relaxed": 1.1}, "barrier's_range_across_methods": {"eV": 0.51, "percent_of_their_mean": 44}, "repeats": [{"method": "r²SCAN in VASP 6.6.1, with its usual PAW potentials (In_d, Ga_d, Zn, O and H), at 600 eV and at the same k-point and structures. Where a filled level lies within 0.5 eV of the conduction edge, the lower of a singlet and a triplet is taken. A charged cell's PBEsol start warns of BRMIX, as it begins from neutral atoms.", "barrier_eV": 0.83}], "zero-point_change_eV": -0.14, "rates": {"100 °C": {"prefactor_THz": 3500.0, "log10_of_the_rate_per_second": {"r²SCAN": 2.9, "HSE06": 0.7, "DD-PBE0": 0.0, "HISS": -3.9, "HSE06, relaxed": 0.7}, "range_in_decades": 6.9, "H's_rate_over_D's": 1.4}, "250 °C": {"prefactor_THz": 1800.0, "log10_of_the_rate_per_second": {"r²SCAN": 6.3, "HSE06": 4.7, "DD-PBE0": 4.2, "HISS": 1.4, "HSE06, relaxed": 4.7}, "range_in_decades": 4.9, "H's_rate_over_D's": 1.3}, "400 °C": {"prefactor_THz": 1300.0, "log10_of_the_rate_per_second": {"r²SCAN": 8.1, "HSE06": 6.9, "DD-PBE0": 6.5, "HISS": 4.3, "HSE06, relaxed": 6.9}, "range_in_decades": 3.8, "H's_rate_over_D's": 1.2}}, "notes": ["Its prefactor is unusually large, as the modes are much softer at the saddle. The harmonic rate may be too high."]}, {"hop": "from H on metal to a hydroxyl", "saddles_on_the_way": 1, "H_moves_Å": [3.11], "film's_change": {"furthest_move": "In by 1.28 Å", "move_over_0.5_Å": "2 In, 2 Ga and 9 O", "bonds_broken": "7 In–O and 2 Ga–O", "bonds_made": "6 In–O and 7 Ga–O"}, "saddle": {"its_unstable_mode_moves_most": "H", "hydrogen": [{"nearest_O_Å": 1.429, "next_O_Å": 2.65, "between_those_O_Å": 3.37, "nearest_O's_metals": "Ga at 1.99 Å (5 O), In at 2.09 Å (5 O), In at 2.19 Å (5 O)", "its_metals": "In at 1.79 Å (4 O), In at 2.33 Å (5 O)", "Bader_charge_e": -0.02}], "atoms_within_3.5_Å_of_the_moving_H_xyz": "H 0.00 0.00 0.00; O -0.28 1.18 0.76; In 0.57 -1.63 -0.45; In -1.44 -0.37 1.79; O 2.64 -0.27 -0.08; Ga -1.84 1.97 -0.20; O 0.28 -0.99 2.78; O -2.85 0.69 0.66; Ga 2.71 1.57 -0.27; O -0.93 -3.19 0.01; In 0.39 2.53 2.20; O -0.94 2.83 -1.65", "imaginary_wavenumber_cm⁻¹": 678}, "end": {"hydrogen_is": "a hydroxyl", "hydrogen": [{"nearest_O_Å": 0.977, "next_O_Å": 1.96, "between_those_O_Å": 2.87, "nearest_O's_metals": "In at 2.07 Å (5 O), In at 2.21 Å (5 O)", "Bader_charge_e": 0.59}], "trapped_electrons": {"of_the_highest_filled_level": "In with 3 O has 34% (and gains 0.96 e), In with 5 O has 5% (and gains 0.11 e)", "closest_of_those_metals": "In–In at 2.90 Å, against 3.16 in the perfect film"}}, "end_over_the_start_eV": {"r²SCAN": 0.49, "HSE06": 0.43, "DD-PBE0": 0.49, "HISS": 0.8, "HSE06, relaxed": 0.43}, "barrier_eV": {"r²SCAN": 1.27, "HSE06": 1.3, "DD-PBE0": 1.35, "HISS": 1.62, "HSE06, relaxed": 1.28}, "barrier's_range_across_methods": {"eV": 0.34, "percent_of_their_mean": 25}, "zero-point_change_eV": -0.12, "rates": {"100 °C": {"prefactor_THz": 490.0, "log10_of_the_rate_per_second": {"r²SCAN": -2.5, "HSE06": -2.9, "DD-PBE0": -3.6, "HISS": -7.1, "HSE06, relaxed": -2.6}, "range_in_decades": 4.6, "H's_rate_over_D's": 2.5}, "250 °C": {"prefactor_THz": 210.0, "log10_of_the_rate_per_second": {"r²SCAN": 2.1, "HSE06": 1.8, "DD-PBE0": 1.3, "HISS": -1.2, "HSE06, relaxed": 2.0}, "range_in_decades": 3.3, "H's_rate_over_D's": 1.9}, "400 °C": {"prefactor_THz": 140.0, "log10_of_the_rate_per_second": {"r²SCAN": 4.6, "HSE06": 4.4, "DD-PBE0": 4.0, "HISS": 2.1, "HSE06, relaxed": 4.6}, "range_in_decades": 2.6, "H's_rate_over_D's": 1.6}}, "notes": ["At the end, in r²SCAN, the highest filled level lies over the conduction edge or within 0.3 eV of it, so in a larger cell the band may take its electrons."]}]}], "note_on_the_runs": "A run of rough relaxations has up to four, with the time of all and the steps of the longest.", "run_times": ["rough r²SCAN relaxations of a search, in our DFT code, 25 runs (181 atoms): 166 to 709 s each on 8 vCPUs (AMD EPYC, Intel Xeon).", "rough r²SCAN bands, with their saddles and descents, in our DFT code, 91 runs (181 atoms): 149 to 3,439 s each on 8 vCPUs (AMD EPYC, Intel Xeon).", "r²SCAN saddle search and single point, in our DFT code, 6 runs (181 atoms): 221 to 279 s each on 8 vCPUs (AMD EPYC).", "single points in HSE06, DD-PBE0, HISS, with the search for lower states, in our DFT code, 9 runs (181 atoms): 39 to 45 s each on one H200.", "HSE06 saddle search and single point, in our DFT code, 5 runs (181 atoms): 27 to 80 s each on one H200.", "r²SCAN relaxation and single point, in our DFT code, 5 runs (181 atoms): 181 to 316 s each on 8 vCPUs (AMD EPYC, Intel Xeon).", "single points in HSE06, DD-PBE0, HISS, with the search for lower states, in our DFT code (181 atoms): 41 s on one H100.", "HSE06 relaxation and single point, in our DFT code, 5 runs (181 atoms): 21 to 25 s each on one H200.", "the whole cell's rough r²SCAN force constants, by finite differences, in our DFT code, 7 runs (181 atoms): 174 to 200 s each on one H200.", "the whole cell's rough r²SCAN force constants, by finite differences, in our DFT code, 3 runs (181 atoms): 214 to 278 s each on one H100.", "single points in r²SCAN, HSE06, DD-PBE0, HISS, with the search for lower states, in our DFT code, 4 runs (181 atoms): 42 to 58 s each on one H100."]}